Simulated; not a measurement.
{"formula": "Ge2Sb2Te5", "space_group": "P-3m1", "property": "surface energy and work function", "of": {"face": "(1 0 -1 0)", "termination": "half a plane of Ge2Te, with SbTe2 at 1.22 Å beneath it as cut"}, "method": {"name": "r²SCAN+rVV10 on a slab", "program": "dft", "known_error": "In our r²SCAN tests, work functions were 0.2 eV too low on average and up to 0.7 (37 faces of 16 crystals), and five elements' mean surface energies within 21% of measurement; compounds' are untested."}, "notes": ["The surface stress is rough: in our test on one face of a metal, it went from 0.8 to 1.9 N/m with the mesh and the thickness.", "Layers, chains or molecules can stay where the learned potential left them, with forces under the limit, so the outer atoms' moves are unsure.", "The cut leaves half of one plane on each side, and a face that ends in a whole plane can have very different values.", "The cut breaks 8.0 Ge–Te (2.81 to 3.25 Å) and 6.7 Sb–Te (2.99 to 3.16 Å) bonds per nm², for the two new faces together.", "The slab is bare and stoichiometric. A learned potential (PET-OMat) chose its cut and starting positions, from which r²SCAN+rVV10 relaxed it, with its middle held. A reconstruction may have been missed, and no other thickness was tried.", "The values leave out spin–orbit coupling."], "caution": "The crystal's structure or ground state is in some doubt; see the notes after the results.", "structure": {"cell": {"a": 4.212, "c": 17.708}, "sites": [["Ge", "2c", 0, 0, 0.3343], ["Sb", "2d", "1/3", "2/3", 0.1138], ["Te", "1a", 0, 0, 0], ["Te", "2d", "1/3", "2/3", 0.4136], ["Te", "2d", "1/3", "2/3", 0.7877]], "relaxed_in": "r²SCAN+rVV10", "starting_structure": "a calculated one from the Materials Project", "slab": {"atoms": 54, "thickness_A": 10.9, "surface_cell": {"a": 8.42, "b": 17.71, "gamma": 90.0}}}, "values": {"surface_energy_J_per_m2": 0.5, "work_function_eV": 4.69, "tensile_surface_stress_averaged_over_directions_N_per_m": 1.1, "outer_atoms_move_out_from_slab_middle_A": {"Te": 0.07, "Ge": {"least": -0.2, "greatest": -0.05}}}, "measured": ["Measured on Ge2Sb2Te5 (metastable rock salt, Fm-3m): work function 5.1 eV (film, (111) face, laser photoemission)."], "ground_state": {"method": "r²SCAN+rVV10", "program": "dft", "energy_above_hull_meV_per_atom": 29, "magnetic_order": "none"}, "notes_on_the_results": {"notes": ["Another cut of this face gives 0.41 J/m².", "The remaining notes are on the crystal's structure and ground state.", "Another structure of this formula, one from the Materials Project in space group P-3m1 too but with its atoms arranged differently, lies 5 meV per atom below the crystal.", "The ground state's bands, in r²SCAN+rVV10, touch or overlap only slightly, and that functional can close a real gap.", "Spin–orbit coupling takes the ground state's density of states at the Fermi level from 0.06 to 0.03 per eV per atom."]}, "run_times": {"this_property": ["The learned potential PET-OMat, first guess at the structure, which DFT may not use (9 atoms): 14 s on 4 vCPUs (AMD EPYC).", "The learned potential PET-OMat, screening and relaxations of candidate slabs, 3 runs (at most 112 atoms): from 52 s (1 face) to 4.6 min (14 faces) on 16 vCPUs, summing to 6.5 min.", "r²SCAN+rVV10 relaxation in a fixed cell, 5 runs (cell with vacuum): from 14 s (9 atoms, 81 k-points, 3 steps) to 58 min (54 atoms, 15 k-points, 14 steps) on 16 vCPUs (AMD EPYC), summing to 94 min.", "r²SCAN+rVV10 single point (9 atoms, 169 k-points, cell with vacuum): 16 s on 4 vCPUs (AMD EPYC).", "r²SCAN+rVV10 single point, 8 runs: from 13 s (9 atoms, 676 k-points) to 7.0 min (54 atoms, 21 k-points, cell with vacuum) on 16 vCPUs, summing to 17 min.", "r²SCAN+rVV10 single point (54 atoms, 28 k-points, cell with vacuum): 2.2 min on 32 vCPUs (AMD EPYC).", "r²SCAN+rVV10 single point with band energies (9 atoms, 169 k-points, bands at 16 k-points, cell with vacuum): 8 s on 16 vCPUs (AMD EPYC).", "Together these used 33 vCPU-hours.", "These runs were for 5 cuts of its faces together."]}}